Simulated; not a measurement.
{"formula": "Cu(BF4)2", "space_group": "C2/m", "property": "phonon spectrum", "method": {"name": "harmonic phonons by finite displacements in r²SCAN+rVV10", "program": "The DFT code for the forces and phonopy 4.13 for the dynamical matrices, with our own scripts for the force constants, their interpolation and the sums", "known_error": "In our tests of r²SCAN on magnetic insulators, mostly with a U, the highest optical frequency at Γ, without any longitudinal shift, was typically 1% from the measured one and at worst 35% (17 crystals), and the entropy, which lacks the spins' part, up to 22% too low (4). Those tests had phonopy's usual interpolation, and not this one, which hasn't been tested against measurement. It's least sure for the softest sound waves, which it can make too stiff or too soft, and so for the displacements, above all in layers, chains or molecules."}, "notes": ["The force constants are from frozen waves at 6 distinct wavevectors, on a superlattice that is at least 9 Å across. One further wave was calculated apart, and the interpolation doesn't use it.", "The LO–TO splitting is from Born charges and ε∞ found by perturbation theory with PBEsol+U, on the crystal as relaxed in PBEsol+U, with a U of 7 eV on Cu, so the longitudinal modes and the highest frequency are less sure than the rest.", "The optical frequencies at Γ are without the shift of the longitudinal modes.", "The sums over the modes are given whether or not the crystal survives to each temperature, and leave out anharmonicity, thermal expansion and the spins' part.", "An instability between the calculated wavevectors could be missed, as could a weak one to a uniform strain.", "The Debye temperature is that of a Debye spectrum with the same mean frequency, and can lie far from the usual one, which rests on the sound waves.", "Wavevectors q are in the reciprocal axes of the conventional cell.", "The remaining notes are on the crystal's structure and ground state.", "Without a U, the gap in r²SCAN+rVV10 of a compound with moments on an open d shell can be several times too narrow.", "r²SCAN+rVV10 can choose the wrong magnetic order, or give one to a crystal that really has none."], "caution": "Some of these results are doubtful; see the notes after them.", "values": {"has_imaginary_modes": false, "highest_frequency_cm-1": 1367, "optical_frequencies_at_gamma_cm-1": [72, 83, 95, 121, 121, 132, 145, 153, 178, 205, 302, 316, 329, 359, 424, 465, 484, 488, 494, 496, 574, 589, 738, 746, 819, 842, 1032, 1039, 1244, 1257], "highest_longitudinal_frequency_at_gamma_cm-1": 1367, "frequencies_at_zone_boundary_cm-1": {"q = (1/2, 1/2, 0)": [33, 52, 64, 84, 97, 108, 113, 115, 121, 142, 158, 174, 204, 305, 316, 327, 360, 430, 461, 482, 492, 493, 498, 579, 589, 739, 744, 838, 876, 1030, 1048, 1263, 1273], "q = (1, 0, 0)": [39, 40, 68, 84, 94, 96, 122, 127, 137, 141, 165, 177, 195, 310, 316, 325, 360, 437, 458, 477, 490, 499, 499, 588, 589, 744, 746, 796, 872, 1034, 1051, 1227, 1347], "q = (1, 0, 1/2)": [40, 54, 74, 76, 91, 104, 107, 139, 142, 147, 162, 178, 202, 306, 309, 332, 354, 440, 467, 488, 489, 492, 493, 575, 582, 738, 746, 831, 834, 1058, 1104, 1254, 1283], "q = (1/2, 1/2, 1/2)": [42, 56, 72, 85, 92, 105, 110, 124, 137, 144, 157, 176, 204, 307, 321, 325, 357, 443, 464, 479, 490, 492, 501, 576, 582, 739, 740, 834, 843, 1050, 1119, 1247, 1270], "q = (0, 0, 1/2)": [54, 55, 70, 97, 101, 101, 113, 115, 132, 135, 152, 178, 198, 307, 310, 339, 360, 445, 462, 471, 492, 493, 508, 571, 593, 739, 745, 821, 839, 1051, 1141, 1247, 1285]}, "dispersion_cm-1": {"(ζ, 0, 0)": {"ζ = 0": [0, 0, 0, 72, 83, 95, 121, 121, 132, 148, 162, 178, 205, 316, 318, 329, 359, 424, 468, 484, 493, 494, 495, 587, 589, 746, 748, 819, 842, 1032, 1048, 1244, 1359], "ζ = 1/2*": [25, 44, 56, 57, 91, 102, 122, 125, 133, 144, 162, 180, 201, 313, 316, 327, 359, 430, 464, 479, 490, 498, 498, 587, 589, 744, 748, 805, 860, 1032, 1050, 1236, 1353], "ζ = 1": [39, 40, 68, 84, 94, 96, 122, 127, 137, 141, 165, 177, 195, 310, 316, 325, 360, 437, 458, 477, 490, 499, 499, 588, 589, 744, 746, 796, 872, 1034, 1051, 1227, 1347]}, "(0, ζ, 0)": {"ζ = 0": [0, 0, 0, 72, 93, 95, 121, 121, 132, 145, 153, 178, 205, 302, 316, 329, 359, 424, 465, 484, 488, 494, 496, 574, 589, 738, 746, 842, 904, 1032, 1039, 1244, 1257], "ζ = 1/2*": [45, 50, 58, 82, 99, 106, 114, 118, 123, 138, 156, 183, 199, 304, 315, 327, 359, 430, 461, 479, 492, 493, 499, 578, 590, 738, 745, 835, 890, 1033, 1044, 1240, 1284], "ζ = 1": [39, 40, 68, 84, 94, 96, 122, 127, 137, 141, 165, 177, 195, 310, 316, 325, 360, 437, 458, 477, 490, 499, 499, 588, 589, 744, 746, 796, 872, 1034, 1051, 1227, 1347]}, "(0, 0, ζ)": {"ζ = 0": [0, 0, 0, 72, 83, 95, 121, 121, 132, 149, 178, 185, 205, 313, 316, 329, 359, 424, 483, 484, 488, 494, 495, 581, 589, 740, 746, 819, 842, 1032, 1149, 1244, 1292], "ζ = 1/4*": [36, 40, 67, 71, 88, 105, 114, 118, 128, 144, 172, 179, 201, 310, 311, 335, 359, 432, 474, 476, 489, 495, 503, 575, 592, 739, 745, 820, 841, 1042, 1145, 1246, 1289], "ζ = 1/2": [54, 55, 70, 97, 101, 101, 113, 115, 132, 135, 152, 178, 198, 307, 310, 339, 360, 445, 462, 471, 492, 493, 508, 571, 593, 739, 745, 821, 839, 1051, 1141, 1247, 1285]}}, "density_of_states": {"bin_width_cm-1": 100, "percent_of_modes": [16, 22, 2, 12, 17, 7, 0, 6, 6, 0, 5, 1, 5, 1]}, "mean_frequency_cm-1": 444, "mean_frequency_by_element_cm-1": {"Cu": 193, "B": 882, "F": 366}, "debye_temperature_of_the_mean_frequency_K": 852, "widest_gap_cm-1": 141, "branch_groups": [{"branches": 13, "range_cm-1": [0, 206], "kinetic_energy_percent": {"F": 79, "Cu": 15}}, {"branches": 3, "range_cm-1": [302, 339], "kinetic_energy_percent": {"F": 84, "Cu": 16}}, {"branches": 1, "range_cm-1": [354, 360], "kinetic_energy_percent": {"F": 61, "Cu": 29}}, {"branches": 1, "range_cm-1": [424, 445], "kinetic_energy_percent": {"F": 97}}, {"branches": 5, "range_cm-1": [458, 508], "kinetic_energy_percent": {"F": 90}}, {"branches": 2, "range_cm-1": [571, 595], "kinetic_energy_percent": {"F": 93}}, {"branches": 2, "range_cm-1": [736, 751], "kinetic_energy_percent": {"F": 93}}, {"branches": 2, "range_cm-1": [796, 904], "kinetic_energy_percent": {"B": 77, "F": 22}}, {"branches": 2, "range_cm-1": [1028, 1186], "kinetic_energy_percent": {"B": 77, "F": 23}}, {"branches": 2, "range_cm-1": [1227, 1367], "kinetic_energy_percent": {"B": 76, "F": 24}}], "zero_point_energy_meV_per_atom": 82.6, "vibrational_free_energy_meV_per_atom": {"50 K": 82, "100 K": 79, "200 K": 68, "298 K": 49, "600 K": -41, "1000 K": -212}, "vibrational_entropy_J_per_K_mol_atoms": {"50 K": 2.8, "100 K": 7.4, "200 K": 15.1, "298 K": 21.3, "600 K": 35.1, "1000 K": 46.7}, "isochoric_heat_capacity_J_per_K_mol_atoms": {"50 K": 4.7, "100 K": 8.6, "200 K": 13.8, "298 K": 17.2, "600 K": 21.9, "1000 K": 23.7}, "isochoric_specific_heat_at_298_K_J_per_g_K": 0.796, "mean_on_site_force_constant_N_per_m": {"Cu": 231, "B": 583, "F": 234}, "rms_displacement_along_one_axis_at_298_K_Å": {"Cu": 0.151, "B": 0.137, "F": 0.163}, "rms_displacement_along_one_axis_at_0_K_Å": {"Cu": 0.053, "B": 0.062, "F": 0.071}, "rms_displacement_by_axis_at_298_K_Å": {"Cu": {"a": 0.137, "b": 0.191, "c": 0.112}, "B": {"a": 0.128, "b": 0.16, "c": 0.12}, "F": {"a": 0.151, "b": 0.182, "c": 0.152}}}, "structure": {"cell": {"a": 9.03, "b": 5.743, "c": 4.866, "beta": 96.7}, "sites": [["Cu", "2a", 0, 0, 0], ["B", "4i", 0.2006, 0, 0.6739], ["F", "4i", 0.1612, 0, 0.3915], ["F", "4i", 0.3481, 0, 0.7485], ["F", "8j", 0.1262, 0.1934, 0.7966]], "relaxed_in": "r²SCAN+rVV10", "starting_structure": "a calculated one from the Alexandria database"}, "ground_state": {"method": "r²SCAN+rVV10", "program": "dft", "energy_above_hull_meV_per_atom": 42, "magnetic_order": "ferromagnetic", "kind_of_order_is_decided_in_this_method": false}, "notes_on_the_results": {"notes": ["For the interpolation, each force constant, apart from the dipoles' part, which is summed by Ewald's method, is shared among its pair's periodic images, with weights that fall as the seventh power of their distance, and the shares are then adjusted to meet Born and Huang's conditions of rotational invariance and zero stress. That leaves the modes at the superlattice's own wavevectors as they were calculated.", "Calculated apart, the lowest mode is 17 cm⁻¹ at q = (1/8, 1/8, 1/8), where the interpolation gives 20.", "The zone's boundary is listed only where a wave doubles the cell. The softest mode there has 57% of its kinetic energy on F and 35% on Cu.", "The displacements are rough, since they rest on long waves that slide layers, chains or molecules past one another.", "The forces are those of its calculated ferromagnetic order at 0 K.", "The dispersion's lines are in the reciprocal axes of the conventional cell, and run from Γ up to the wave that doubles the primitive cell. A point with * is interpolated, which is least sure for the lowest branches, and can make a real mode imaginary, or an imaginary one real. At ζ = 0 the longitudinal modes have their shift for that direction. On a superlattice under 10 Å across, a low mode with * can be off by half or more, as one was in our test of HfVGe.", "The remaining notes are on the crystal's structure and ground state.", "The crystal's relaxation moved far from the starting structure.", "The magnetic order is undecided, since the lowest states are too close to rank with confidence."]}, "run_times": {"this_property": ["r²SCAN+rVV10 single point, 110 runs (spin-polarised): from 11 s (11 atoms, 240 k-points) to 2.5 min (88 atoms, 24 k-points) on 16 vCPUs (AMD EPYC), summing to 67 min.", "PBEsol+U single point, 4 runs (11 atoms, spin-polarised): from 7 s (36 k-points, light settings) to 9 s (80 k-points) on 4 vCPUs, summing to 32 s.", "PBEsol+U search for the lowest filling of the orbitals, 2 runs (11 atoms, spin-polarised, light settings): 4 s (18 k-points) and 14 s (3×3×3 k-mesh) on 4 vCPUs (Intel Xeon).", "PBEsol+U relaxation, 2 runs (11 atoms, spin-polarised): 12 s (60 k-points, 2 steps) and 66 s (80 k-points, 20 steps) on 4 vCPUs (Intel Xeon).", "PBEsol+U relaxation (11 atoms, 216 k-points, spin-polarised, 2 steps): 12 s on 16 vCPUs (AMD EPYC).", "PBEsol+U single point with band energies, 2 runs (11 atoms, 216 k-points, spin-polarised): 7 s (bands at 28 k-points) and 8 s (bands at 116 k-points) on 16 vCPUs (AMD EPYC).", "PBEsol+U DFPT permittivity and Born charges with their ground state (11 atoms, 60 k-points, further k-points of its own for the field's response, spin-polarised): 22 s on 16 vCPUs (AMD EPYC).", "phonopy, phonon spectrum and thermal properties from given force constants (11 atoms): 10 s on 4 vCPUs (Intel Xeon).", "phonopy, phonon spectrum and thermal properties from given force constants (11 atoms): 25 s on 1 vCPU (Intel Xeon).", "phonopy, phonon density of states from given force constants (11 atoms): 10 s on 1 vCPU (Intel Xeon).", "phonopy, phonon dispersion from given force constants (11 atoms): 1 s on 1 vCPU (Intel Xeon).", "Together these used 18 vCPU-hours."]}}